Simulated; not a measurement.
{"formula": "K2CePd3S6", "space_group": "Fmmm", "property": "band gap", "method": {"name": "HSE06, without phonons or spin–orbit coupling, but for the values that name the coupling", "program": "dft", "known_error": "In our three tests on gaps that end in an empty f level, HSE06 without spin–orbit coupling lay 0 to 1.1 eV above the measured optical gap."}, "notes": ["HSE06's band edges were sought on its k-mesh, at points where the ground state's bands lie at or near their edges, and where its own levels pointed to a narrower gap. So a place that symmetry doesn't fix is usually taken from those bands, and is only rough.", "Coordinates of k are in the reciprocal axes of the conventional cell.", "The remaining notes are on the crystal's structure and ground state.", "r²SCAN leaves the 4f electron of trivalent Ce at the Fermi level, which can make an insulator a metal. A partly filled 4f shell has several states in r²SCAN, and a calculation can end in one that is up to 0.1 eV per atom above the lowest."], "caution": "The crystal's structure or ground state is in some doubt; see the notes after the results.", "values": {"band_gap_eV": 1.72, "gap_type": "indirect", "valence_top_at": "near k = (0.68, 0, 0)", "conduction_bottom_at": "zone-boundary point k = (0, 1, 1)", "least_direct_gap_eV": 1.77, "least_direct_gap_at": "near k = (0.68, 0, 0)", "band_gap_with_spin_orbit_eV": 1.64}, "structure": {"cell": {"a": 9.762, "b": 13.811, "c": 16.813}, "sites": [["K", "8f", 0.25, 0.25, 0.25], ["K", "8h", 0, 0.2059, 0], ["Ce", "8i", 0, 0, 0.3298], ["Pd", "8g", 0.3258, 0, 0], ["Pd", "16n", 0.1606, 0, 0.1552], ["S", "16m", 0, 0.1171, 0.1954], ["S", "32p", 0.1924, 0.1171, 0.3999]], "relaxed_in": "r²SCAN+rVV10", "starting_structure": "a guess, made by putting other elements into another crystal's structure, and relaxing or resizing it with learned potentials"}, "ground_state": {"method": "r²SCAN+rVV10", "program": "dft", "energy_above_hull_meV_per_atom": 0, "band_gap_eV": 0.91, "magnetic_order": "none"}, "notes_on_the_results": {"notes": ["At their nearest, the two edges' k-points lie 0.20 Å⁻¹ apart.", "The gap with spin–orbit coupling is HSE06's, less the 0.08 eV that the coupling takes from the gap in r²SCAN on this structure.", "The remaining notes are on the crystal's structure and ground state.", "Its Ce comes out tetravalent, with no moment, which is doubtful in a compound without N, O, F or Cl: in our tests Ce was trivalent in all 30 such compounds that had a gap and a measured structure, though most of their formulas ask for that. So the real crystal, if it exists, may have moments on Ce, and then a narrower gap or none, whatever the method's usual error."]}, "run_times": {"this_property": ["HSE06 single point with band energies (24 atoms, 32 k-points, bands at 6 k-points): 7.2 min on 32 vCPUs (Intel Xeon).", "r²SCAN single point (24 atoms, 3×3×3 k-mesh): 39 s on 4 vCPUs (Intel Xeon).", "r²SCAN single point (24 atoms, 72 k-points): 18 s on 16 vCPUs (Intel Xeon).", "r²SCAN single point with band energies, 2 runs (24 atoms, 45 k-points): 14 s (bands at 53 k-points) and 31 s (bands at 45 k-points) on 16 vCPUs.", "r²SCAN+SOC single point with band energies (24 atoms, 32 k-points, with a search for the band edges over many further k-points): 58 s on 16 vCPUs (Intel Xeon).", "Together these used 4.4 vCPU-hours.", "Of these, the runs added for a study of the band edges with spin–orbit coupling (methods run: r²SCAN, r²SCAN+SOC) used 35 vCPU-minutes.", "A calculation may also rest on runs that weren't added for it."]}}